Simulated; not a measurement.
{"title": "The resistivity that dilute Zr adds to NiSi", "method": "Plane-wave PAW DFT in our DFT code, at 570 eV with a Fermi–Dirac smearing of 0.1 eV. In a small cell of 64 sites, r²SCAN relaxed each defect from one or more shaken starts with no symmetry, and the lowest end was searched for lower electronic and magnetic states in each functional but LAK, which is run without spin, and only where r²SCAN finds no moment. A moment that gains under 0.01 eV is dropped. That form, and up to two within 0.2 eV of it, were then relaxed with their symmetry held in a large cell of 192 sites at the crystal's own lattice, which chose between them. The resistivity is that of a lone defect in the infinite metal, to all orders in the large cell's self-consistent potential (on 3×3×3 k-points), and is averaged over its equivalent sites and orientations. One at.% is one defect for each 100 of the crystal's atoms. PBEsol, RPBE and LAK take the same structure, scaled to their own volume of the crystal. It's the cold, dilute limit, with no phonons, clusters or Kondo effect, and with no spin–orbit coupling unless that is named.", "our tests": "In our r²SCAN tests on about ten symmetric defects in six good metals, a denser mesh or a smearing of 0.04 eV changed the resistivity by at most 2%, and a cell of half the size by at most 4% (or 5% for one very weak scatterer). On 28 impurities' places, about twice as many fresh starts of the same kinds found nothing lower by more than about 0.01 eV, but other kinds of start often did. The functionals' spread is no bound on the error. Where H, B, C, N, O, F, P, S, Cl or Ar stands for a host atom, it was also searched from farther off that site. That found a lower form or pair at about one site in five, as their records say. Other guests had that search only in a few roomy hosts. About 600 of the searched sites also had a wider search in VASP, which led to a still lower form or pair at about 4% of them, so some of the rest probably have one too.", "lab check": "This method passed its lab check on elemental metals. The main method differed from the measured residual resistivities of 67 solutes and vacancies, in 12 elemental metals, by 30% on average, where our limit for passing is 35%. The 6 vacancies were off by a factor of 1.6 on average (5 too high), and the 12 solutes in cobalt by a factor of 1.6 on average (11 too low). The worst was a magnetic solute, too low by a factor of 4.9 in r²SCAN, but within a quarter in three other functionals. The main method differed from 6 less certain values, among them Ru's only two, by a factor of 2.3 on average. We found no measurement for Rh, Ir or a compound.", "host": {"formula": "NiSi", "structure": "MnP type", "space group": "Pnma (62)", "a, b and c in r²SCAN, Å": [5.112, 3.343, 5.573]}, "defects": [{"defect": "Zr on the Ni site", "the added resistivity in the dilute limit, in µΩ·cm per at.%, as a mean over directions": {"r²SCAN": 45.1, "PBEsol": 44.9, "RPBE": 45.0, "LAK": 45.3}, "the methods' range, as % of their mean": 1, "that resistivity along each axis, in r²SCAN": {"a": 34.5, "b": 51.9, "c": 49.1}, "that resistivity from the small cell, in r²SCAN": {"relaxed": 45.3, "with the host's atoms left on their sites": 38.8}, "the relaxed defect, in r²SCAN": {"nearest atoms' distances from it, Å (and those of their sites in the perfect crystal)": ["1 Si at 2.51 (2.21)", "2 Si at 2.55 (2.23)", "2 Si at 2.60 (2.53)", "1 Ni at 2.62 (2.58)", "2 Ni at 2.65 (2.49)", "1 Si at 2.66 (2.58)", "1 Ni at 2.88 (2.88)"], "largest move of a host atom, Å": 0.32, "distance from the site's middle, Å": 0.32, "swelling of the crystal at a fixed number of sites, Å³, from the stress": 16.0, "Bader charge, e": 1.34, "host atoms' median Bader charges, e": {"Ni": -0.53, "Si": 0.53}}, "search": {"starts": 1}}, {"defect": "Zr on the Si site", "the added resistivity in the dilute limit, in µΩ·cm per at.%, as a mean over directions": {"r²SCAN": 22.4, "PBEsol": 22.2, "RPBE": 21.6, "LAK": 22.3}, "the methods' range, as % of their mean": 4, "that resistivity along each axis, in r²SCAN": {"a": 19.0, "b": 26.9, "c": 21.3}, "that resistivity from the small cell, in r²SCAN": {"relaxed": 23.5, "with the host's atoms left on their sites": 16.1}, "the relaxed defect, in r²SCAN": {"nearest atoms' distances from it, Å (and those of their sites in the perfect crystal)": ["2 Ni at 2.44 (2.11)", "2 Ni at 2.56 (2.38)", "1 Ni at 2.59 (2.54)", "1 Ni at 2.63 (2.65)", "2 Si at 2.81 (2.73)", "1 Si at 2.96 (2.92)", "1 Si at 2.97 (3.04)", "2 Si at 3.05 (3.08)"], "largest move of a host atom, Å": 0.34, "distance from the site's middle, Å": 0.33, "swelling of the crystal at a fixed number of sites, Å³, from the stress": 9.8, "Bader charge, e": 1.62, "host atoms' median Bader charges, e": {"Ni": -0.52, "Si": 0.52}}, "search": {"starts": 1}}], "where it sits": {"about": "Each place's energy over the lowest one's, in eV, with any host atom that it replaces returned to the crystal. Vibrations are left out, and this doesn't say how much dissolves. The energies depend on the host's chemical potentials, and are given at the two outer bounds, where one of its own point defects costs nothing. A compound that forms a second phase first can stop an eV or more short of either. A functional is left out if those defects lack it, or if in it they would form by themselves. A place that is lowest at both bounds is lowest at any composition, and otherwise these don't settle it.", "at the bound that is rich in Ni": {"on the Ni site": {"r²SCAN": 2.87, "PBEsol": 2.71, "RPBE": 2.4}, "on the Si site": {"r²SCAN": 0.0, "PBEsol": 0.0, "RPBE": 0.0}}, "at the bound that is rich in Si": {"on the Ni site": {"r²SCAN": 0.0, "PBEsol": 0.0, "RPBE": 0.0}, "on the Si site": {"r²SCAN": 1.34, "PBEsol": 1.42, "RPBE": 1.35}}, "halfway between those": {"on the Ni site": {"r²SCAN": 0.76, "PBEsol": 0.65, "RPBE": 0.52}, "on the Si site": {"r²SCAN": 0.0, "PBEsol": 0.0, "RPBE": 0.0}}}, "series": ["The resistivity of Zr in place of an atom in conductors for wiring", "The resistivity of foreign atoms on the Ni site of NiSi", "The resistivity of foreign atoms on the Si site of NiSi"], "structures, in r²SCAN": {"crystal": {"primitive vectors, Å": [[0.0, -3.3428, 0.0], [-5.1118, 0.0, 0.0], [0.0, 0.0, -5.5733]], "atoms, Å": ["Ni -5.0729 -2.5071 -1.7332", "Ni -2.5949 -0.8357 -4.5198", "Ni -0.039 -0.8357 -3.8401", "Ni -2.517 -2.5071 -1.0535", "Si -4.1978 -2.5071 -5.1098", "Si -3.47 -0.8357 -2.3232", "Si -0.914 -0.8357 -0.4635", "Si -1.6419 -2.5071 -3.2501"], "supercell, in primitive vectors": [[-3, 2, 0], [-3, -2, 0], [3, 0, 2]]}, "Zr on the Ni site": {"place in the crystal, Å": [-5.073, -2.507, -1.733], "nearest atoms, from there": ["Zr 0.156 0 -0.28", "Si -0.978 1.656 1.381", "Si -0.978 -1.656 1.381", "Si 0.876 0 2.285", "Si -1.893 0 -1.731", "Ni -2.589 0 0.604", "Ni 2.606 0 0.661", "Si 1.793 -1.922 -0.64", "Si 1.793 1.922 -0.64", "Ni -0.075 1.803 -2.211", "Ni -0.075 -1.803 -2.211", "Ni 0.005 -3.237 0.022", "Ni 0.005 3.237 0.022", "Si 0.836 0 -3.346", "Si 3.415 0 -1.525", "Ni -0.082 -1.699 3.541", "Ni -0.082 1.699 3.541", "Si -3.522 1.698 -0.62", "Si -3.522 -1.698 -0.62", "Si -1.693 3.337 -1.497", "Si -1.693 -3.337 -1.497", "Si 0.893 3.34 2.217", "Ni 2.487 1.677 2.805", "Ni 2.487 -1.677 2.805", "Si 0.893 -3.34 2.217", "Ni 2.489 -1.687 -2.808", "Ni 2.489 1.687 -2.808"]}, "Zr on the Si site": {"place in the crystal, Å": [-4.198, -2.507, -5.11], "nearest atoms, from there": ["Zr -0.071 0 0.325", "Ni 1.748 0 -1.515", "Ni -0.88 0 -2.175", "Ni 1.712 -1.821 0.556", "Ni 1.712 1.821 0.556", "Ni -1.083 1.978 1.336", "Ni -1.083 -1.978 1.336", "Si -1.854 -1.75 -0.964", "Si -1.854 1.75 -0.964", "Si 2.542 0 1.742", "Si -2.597 0 1.863", "Si 0.712 1.658 -2.741", "Si 0.712 -1.658 -2.741", "Si 0.705 -1.711 2.724", "Si 0.705 1.711 2.724", "Si 0.017 -3.349 -0.065", "Si 0.017 3.349 -0.065", "Ni -0.857 0 3.293", "Ni -3.405 0 -1.5", "Si 3.336 1.679 -0.958", "Si 3.336 -1.679 -0.958", "Ni -3.53 1.695 0.601", "Ni -3.53 -1.695 0.601", "Ni 1.708 3.363 -1.545", "Ni 1.708 -3.363 -1.545", "Ni -0.873 3.404 -2.233", "Ni -0.873 -3.404 -2.233"]}}, "run_times": ["r²SCAN relaxation of the perfect crystal in our DFT code (8 atoms): 19 s on 8 vCPUs (AMD EPYC).", "r²SCAN relaxations from several starts, without symmetry, in our DFT code, 2 runs (64 atoms): 640 to 714 s each on 16 vCPUs (Intel Xeon 6975P-C).", "r²SCAN search for lower electronic states in our DFT code, 2 runs (64 atoms): 473 to 645 s each on 16 vCPUs (Intel Xeon).", "PBEsol stresses of the perfect crystal, for its volume, in our DFT code (8 atoms): 35 s on 8 vCPUs (AMD EPYC).", "PBEsol search for lower electronic states in our DFT code, 2 runs (64 atoms): 98 to 160 s each on 16 vCPUs (AMD EPYC, AMD EPYC 9R45).", "RPBE stresses of the perfect crystal, for its volume, in our DFT code (8 atoms): 35 s on 8 vCPUs (AMD EPYC).", "RPBE search for lower electronic states in our DFT code, 2 runs (64 atoms): 212 to 834 s each on 16 vCPUs (Intel Xeon).", "r²SCAN relaxation in our DFT code, 2 runs (192 atoms): 398 to 649 s each on 16 vCPUs (AMD EPYC, Intel Xeon).", "r²SCAN residual resistivity in our DFT code, 6 runs (64 to 192 atoms): 142 to 637 s each on 16 vCPUs (AMD EPYC, Intel Xeon, Intel Xeon 6975P-C).", "PBEsol residual resistivity in our DFT code, 2 runs (192 atoms): 385 to 502 s each on 16 vCPUs (AMD EPYC 9755, Intel Xeon).", "RPBE residual resistivity in our DFT code, 2 runs (192 atoms): 320 to 1,304 s each on 16 vCPUs (AMD EPYC, Intel Xeon).", "LAK stresses of the perfect crystal, for its volume, in our DFT code (8 atoms): 39 s on 8 vCPUs (AMD EPYC).", "LAK residual resistivity in our DFT code, 2 runs (192 atoms): 506 to 659 s each on 16 vCPUs (Intel Xeon, Intel Xeon 6975P-C).", "r²SCAN single point on the perfect supercell in our DFT code, 2 runs (64 to 192 atoms): 13 to 29 s each on 16 vCPUs (AMD EPYC).", "PBEsol single point on the perfect supercell in our DFT code (192 atoms): 24 s on 16 vCPUs (AMD EPYC).", "RPBE single point on the perfect supercell in our DFT code (192 atoms): 25 s on 16 vCPUs (AMD EPYC).", "r²SCAN stresses of the perfect crystal, for its volume, in our DFT code (8 atoms): 59 s on 8 vCPUs (AMD EPYC)."]}